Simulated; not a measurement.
{"formula": "PtS", "space_group": "P4_2/mmc", "property": "point defect", "of": {"defect": "interstitial S"}, "method": {"name": "HSE06 supercell at one k-point, with the atoms held where r²SCAN left them after a search in PBEsol, and corrected for its size", "program": "VASP 6.6.1, with our DFT code for the band gap and the permittivities, and pydefect 0.10.1 for the correction", "known_error": "This sort of defect wasn't checked systematically, but donors' levels deeper than 0.1 eV were 0.3 eV from measured ones on average, and anion vacancies' 0.5 eV."}, "notes": ["Charges from +2 to −2 were calculated, in a supercell of 48 atoms whose images lie 9.9 Å apart. There, at one k-point, VASP relaxed 16 defect structures with PBEsol, and then, with r²SCAN, the best at each charge that the defect held. A relaxation stops, often at its first step in the second functional, once it is predicted to gain under 4 meV more in the first or 8 meV in the second, and that gain is counted. One that runs out of steps may have up to 50 meV left. The size correction (after Kumagai and Oba) uses a static permittivity of 12.3 to 16.5 by axis.", "Each charge's spin was chosen in PBEsol, at a k-point that splits degenerate levels, so a higher one may be the true one. Only the nearest neighbours are listed, so longer bonds may be left out."], "caution": "Some of these results are doubtful; see the notes after them.", "values": {"host_band_gap_eV": 1.66, "stable_charges": [2, 1, 0], "transition_levels": [{"charges": "+2/+1", "above_valence_band_eV": 0.43, "below_conduction_band_eV": 1.23}, {"charges": "+1/0", "above_valence_band_eV": 0.55, "below_conduction_band_eV": 1.1}]}, "structure": {"cell": {"a": 3.495, "c": 6.112}, "sites": [["Pt", "2c", 0, 0.5, 0], ["S", "2e", 0, 0, 0.25]], "relaxed_in": "r²SCAN", "starting_structure": "a measured one from the Crystallography Open Database"}, "ground_state": {"method": "r²SCAN", "program": "our DFT code", "energy_above_hull_meV_per_atom": 0, "magnetic_order": "none"}, "notes_on_the_results": {"notes": ["VASP then ran HSE06 on three of the defect's structures and on the perfect cell, with the atoms held. Those are the states that were stable in r²SCAN or might become so, and the hybrid hasn't tested any other charge. The valence-band top is the perfect cell's highest level, moved by r²SCAN's step from its k-point to the true top, and the gap of 1.7 eV is HSE06's by our DFT code. These values leave out spin–orbit coupling, which narrows the ground state's gap by 0.09 eV.", "As the Fermi level rises through the gap, the defect's charge goes from +2 to +1, then 0. (+2/+1) lies 0.43 eV above the valence-band top and 1.23 eV below the conduction-band bottom. (+1/0) lies 0.55 eV above the valence-band top and 1.10 eV below the conduction-band bottom. No negative state was found to be stable in the gap.", "Counting from the valence-band top, the study from r²SCAN's energies, in the same gap, has (+2/+1) at 0.72 eV; (+1/0) at 0.74 eV.", "At a charge of 0, it has 1 S at 2.02 Å and 2 Pt at 2.16 to 2.27 Å, and one S atom has moved 1.1 Å away from it. At a charge of +1, with one unpaired electron and 60% of the atoms' spin on two Pt and two S, it has 1 S at 2.09 Å and 3 Pt at 2.18 to 2.49 Å, and one S atom has moved 1.1 Å away from it. At a charge of +2, it has 3 Pt at 2.28 to 2.52 Å and 2 S at 2.45 to 2.52 Å.", "The charge +1 is stable by only 0.06 eV, which is within this method's error, so it may not be stable at all.", "The remaining notes are on the crystal's structure and ground state.", "Learned potentials relaxed some other structures of this formula and put them higher, and DFT didn't calculate them, so one may still be lower.", "At its size, the gap in r²SCAN is typically 20 to 40% too narrow, by our tests, and can be under half the real one."]}, "run_times": {"this_property": ["Our DFT code, r²SCAN single point (4 atoms, 128 k-points): 1 s on 4 vCPUs (AMD EPYC).", "Our DFT code, HSE06 single point with band energies (4 atoms, 216 k-points, bands at 2 k-points): 30 s on 16 vCPUs (AMD EPYC).", "Our DFT code, r²SCAN single point with band energies (4 atoms, 405 k-points, bands at 4 k-points): 3 s on 4 vCPUs (AMD EPYC).", "Our DFT code, r²SCAN DFPT Γ-point phonons, permittivity and Born charges with their ground state (4 atoms, 486 k-points, 800-point k-mesh for the field's response in a reduced basis): 63 s on 16 vCPUs (AMD EPYC).", "pydefect, finite-size charge corrections, 15 runs: 2 s each on 4 vCPUs (Intel Xeon), summing to 30 s.", "Its runs, timed or not, include those on the perfect crystal, and the semilocal search for the defect's structures."]}}